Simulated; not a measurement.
{"formula": "Ti2VSn", "space_group": "P4/mmm", "property": "relaxed structure and formation energy", "method": {"name": "r²SCAN", "program": "dft", "known_error": "On magnetic metals in our tests, it missed measured formation enthalpies by 0.08 eV per atom and volumes by 2% on average. Its competing phases and elements may have used any of our builds. Put on one zero, their energies agreed within 0.13 meV per atom in nine of ten, but about one magnetic run in fifty ended in another state."}, "notes": ["A learned potential took the relaxation's first steps, and DFT finished it. No distortion of lower symmetry was looked for, except any that an order of spins or orbitals brings, so the crystal may be unstable against one.", "The values with spin–orbit coupling rest on a further run, with no atom moved and the spins started along c. All the others leave it out.", "The hull is built from a list of measured and predicted phases of these elements, in the same method. Most of those were relaxed by a learned potential and then loosely by DFT, which in a few left the potential's cell as it was.", "In our tests the cohesive energies of 22 transition metals missed by 0.4 eV per atom on average, and a compound carries its elements' errors in proportion.", "The states at the Fermi level are averaged over about 0.1 eV.", "The formation energy is relative to ω-Ti (lower in r²SCAN than its usual form), bcc V and grey Sn.", "Our list of phases has no other structure of this formula, so none was compared.", "r²SCAN puts grey tin, the reference for Sn, about 0.1 eV per atom too far below white tin, the metal (against the real difference in Mehl et al., arXiv:2010.07168). So a metal's formation energy can be about 0.1 eV too high for each Sn atom, as our fit to measured intermetallics also finds, with a wide scatter. That changes its energy above the hull only where elemental Sn is a competing phase.", "r²SCAN can give a metal moments that are too large, or that the real one lacks, and can choose the wrong order."], "values": {"formation_energy_eV_per_atom": -0.251, "energy_above_hull_meV_per_atom": 81, "cohesive_energy_eV_per_atom": 4.58, "band_gap_eV": 0.0, "states_at_fermi_level_per_eV_per_atom": 0.47, "unenhanced_sommerfeld_coefficient_mJ_per_K2_per_mol_of_atoms": 1.1, "density_g_per_cm3": 6.38, "volume_Å3_per_atom": 17.28, "magnetic_order": "antiferromagnetic", "kind_of_order_is_decided_in_this_method": true, "net_moment_μB_per_formula_unit": 0.0, "formation_energy_with_spin_orbit_eV_per_atom": -0.251, "band_gap_with_spin_orbit_eV": 0.0, "states_at_fermi_level_with_spin_orbit_per_eV_per_atom": 0.48, "dimensions_of_bonding": 3, "is_polar": false, "nearest_neighbours_Å": {"Ti–Ti": 2.7, "Ti–V": 2.76, "Ti–Sn": 2.91}, "neighbours": {"Ti": "6 Ti (1 at 2.70, 1 at 3.28 and 4 at 3.40 Å), 4 V at 2.76 Å and 4 Sn at 2.91 Å", "V": "8 Ti at 2.76 Å and 2 Sn at 2.99 Å", "Sn": "8 Ti at 2.91 Å, 2 V at 2.99 Å and 4 Sn at 3.40 Å"}, "shortest_distances_of_other_pairs_Å": {"V–V": 3.4}, "lowest_mixture_of_other_formulas": [{"formula": "TiV2Sn", "space_group": "Fm-3m", "share_of_atoms": 0.5, "formation_energy_eV_per_atom": -0.32, "structure_is_from": "our own calculations"}, {"formula": "Ti3Sn", "space_group": "Pm-3n", "share_of_atoms": 0.5, "formation_energy_eV_per_atom": -0.344, "structure_is_by_analogy": true}], "energy_above_that_mixture_meV_per_atom": 81}, "structure": {"cell": {"a": 3.4, "c": 5.979}, "sites": [["Ti", "2g", 0, 0, 0.2257], ["V", "1c", 0.5, 0.5, 0], ["Sn", "1d", 0.5, 0.5, 0.5]], "relaxed_in": "r²SCAN", "before_relaxation": {"source": "a calculated one from the Alexandria database", "space_group": "P4/mmm", "cell": {"a": 3.336, "c": 6.134}, "sites": [["Ti", "2g", 0, 0, 0.2235], ["V", "1c", 0.5, 0.5, 0], ["Sn", "1d", 0.5, 0.5, 0.5]]}}, "run_times": {"relaxation_and_ground_state": ["The learned potential PET-OMat, first guess at the structure, which DFT may not use (4 atoms): 11 s on 4 vCPUs (AMD EPYC).", "r²SCAN single point, 10 runs: from 10 s (4 atoms, 128 k-points, spin-polarised) to 62 s (8 atoms, 256 k-points, spin-polarised, light settings) on 4 vCPUs (Intel Xeon), summing to 4.5 min.", "r²SCAN relaxation (4 atoms, 512 k-points, spin-polarised, 5 steps): 48 s on 4 vCPUs (Intel Xeon).", "r²SCAN relaxation, 5 runs (spin-polarised): from 9 s (8 atoms, 256 k-points, 5 steps) to 23 s (8 atoms, 256 k-points, 6 steps) on 16 vCPUs, summing to 73 s.", "r²SCAN single point (4 atoms, 486 k-points, spin-polarised, light settings): 85 s on 4 vCPUs (Intel Xeon).", "r²SCAN single point with band energies (8 atoms, 600 k-points, bands at 175 k-points, spin-polarised): 7 s on 16 vCPUs (AMD EPYC).", "r²SCAN single point with density of states (8 atoms, 144 k-points, 1,152-point k-mesh for the density of states, spin-polarised): 22 s on 16 vCPUs (Intel Xeon).", "r²SCAN+SOC single point with density of states (8 atoms, 144 k-points, 1,152-point k-mesh for the density of states): 24 s on 16 vCPUs (AMD EPYC).", "Together these used 61 vCPU-minutes."]}}